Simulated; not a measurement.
{"formula": "RbTaO3", "space_group": "C2/m", "property": "point defect", "of": {"defect": "Hf on Ta's site", "site": ["Ta", "4h", 0, 0.1894, 0.5]}, "method": {"name": "HSE06 supercell at one k-point, with the atoms held where r²SCAN left them after a search in PBEsol, and corrected for its size", "program": "VASP 6.6.1, with our DFT code for the band gap and the permittivities, and pydefect 0.10.1 for the correction", "known_error": "Only two deep acceptors' levels were checked, which were 0.06 and 0.13 eV deeper than measured; it binds localised holes less deeply than our study in r²SCAN, by up to 2 eV in the widest gaps."}, "notes": ["Where Hf has a partly filled d or f shell, its levels are less sure, since its structures and spins come from semilocal functionals, and a hybrid too can misplace such a shell.", "Only the nearest neighbours are listed, so longer bonds may be left out.", "In such a compound of Ta, HSE06's gap may be too wide as well as too narrow, and the levels' depths err with it.", "Spin–orbit coupling is left out, though it is strong in the 5d shell of Hf, so any level or spin that involves that shell is less sure.", "The remaining notes are on the crystal's structure and ground state.", "In a wide-gap oxide of Ti, V, Nb, Ta, Mo or W, the gap in r²SCAN is typically 0 to 15% below the measured edge of absorption, by our tests."], "caution": "Some of these results are doubtful; see the notes after them.", "structure": {"cell": {"a": 9.614, "b": 8.52, "c": 8.169, "beta": 95.06}, "sites": [["Rb", "4g", 0, 0.234, 0], ["Rb", "4i", 0.3382, 0, 0.2608], ["Ta", "4h", 0, 0.1894, 0.5], ["Ta", "4i", 0.2604, 0, 0.6959], ["O", "4i", 0.1227, 0, 0.448], ["O", "4i", 0.3315, 0, 0.909], ["O", "8j", 0.1135, 0.34, 0.3977], ["O", "8j", 0.1197, 0.1672, 0.7111]], "relaxed_in": "r²SCAN", "starting_structure": "a measured one from the Crystallography Open Database"}, "values": {"host_band_gap_eV": 5.13, "stable_charges": null, "transition_levels": [{"charges": "+2/0", "above_valence_band_eV": null, "below_conduction_band_eV": null}, {"charges": "0/-1", "above_valence_band_eV": 0.8, "below_conduction_band_eV": 4.33}]}, "ground_state": {"method": "r²SCAN", "program": "our DFT code", "energy_above_hull_meV_per_atom": 0, "magnetic_order": "none"}, "notes_on_the_results": {"notes": ["Charges from +3 to −1 were calculated, in a supercell of 60 atoms whose images lie 9.6 Å apart. There, at one mean-value k-point, away from Γ, VASP relaxed 16 defect structures with PBEsol, and then, with r²SCAN, the best at each charge that the defect held. A relaxation stops, often at its first step in the second functional, once it is predicted to gain under 4 meV more in the first or 8 meV in the second, and that gain is counted. One that runs out of steps may have up to 50 meV left. The size correction (after Kumagai and Oba) uses a static permittivity of 8 to 22 by axis. Of two sites it is on the one that is lowest at a charge of −1, by 0.32 eV in PBEsol. Its other charges were started only there, and on another site its levels may differ.", "VASP then ran HSE06 on five of the defect's structures and on the perfect cell, with the atoms held. Those are the states that were stable in r²SCAN or might become so, with any other spin that lay lowest in PBEsol but that neither of the two could hold, and the hybrid hasn't tested any other charge. The valence-band top is the perfect cell's highest level, moved by r²SCAN's step from its k-point to the true top, and the gap of 5.1 eV is HSE06's by our DFT code. These values leave out spin–orbit coupling, which narrows the ground state's gap by 0.03 eV.", "The study in r²SCAN has these doubts. The closed shell at a charge of +1 came out unstable beside a stable open one, from whose structure it wasn't started. So a lower form or spin of it may have been missed, and its energy and levels aren't settled. By this method a hole also traps itself in the perfect crystal, by 0.85 eV, so no more than the rest of its depth binds it to the defect. The hybrid ran only on its structures, so a level beside a charge of +1 isn't settled here either.", "As the Fermi level rises through the gap, the defect's charge seems to go from +2 to 0, then −1. (+2/0) isn't settled, and came out 0.60 eV above the valence-band top and 4.53 eV below the conduction-band bottom. It takes more than one electron at once (negative U), and there the charge +1 lies 0.27 eV higher. (0/−1) lies 0.80 eV above the valence-band top and 4.33 eV below the conduction-band bottom.", "Counting from the valence-band top, the study from r²SCAN's energies, in the same gap, has (+2/0) unsettled at 0.30 eV; (0/−1) at 1.14 eV. That study's energy at a charge of 0 isn't plain r²SCAN's, whose self-interaction tends to spread a carrier. The trapped hole's energy is taken from its orbital, as calculated in the same structure without that carrier. Not all of that study's levels are settled.", "At a charge of −1, it has 6 O at 2.01 to 2.12 Å, where Ta had 6 O at 1.92 to 2.06 Å. At a charge of 0, with one unpaired electron and 86% of the atoms' spin on two O, it has 6 O at 1.97 to 2.24 Å, where Ta had 6 O at 1.92 to 2.06 Å. At a charge of +2, with one unpaired electron and 90% of the atoms' spin on two O, it has 6 O at 1.93 to 2.25 Å, where Ta had 6 O at 1.92 to 2.06 Å, and lies 0.3 Å off the site, and one O atom has moved 1.7 Å off its site, and two O have formed a bond of 1.37 Å.", "At a charge of +2, HSE06 leaves a force of 2.0 eV/Å, net of any in the perfect cell, on an atom, so that state might gain up to some tenths of an eV by relaxing. With self-interaction taken out, the study in r²SCAN traps a hole 1.14 eV from the valence-band top, at a charge of 0. Methods can differ by half an eV or more on such a carrier, even on one structure."]}, "run_times": {"this_property": ["Our DFT code, r²SCAN single point (20 atoms, 32 k-points): 14 s on 4 vCPUs (Intel Xeon 6975P-C).", "Our DFT code, HSE06 single point with band energies (20 atoms, 18 k-points, bands at 4 k-points): 80 s on 16 vCPUs (AMD EPYC).", "Our DFT code, r²SCAN single point with band energies (20 atoms, 75 k-points, bands at 4 k-points): 17 s on 4 vCPUs (Intel Xeon Platinum 8488C).", "Our DFT code, r²SCAN DFPT Γ-point phonons, permittivity and Born charges with their ground state (20 atoms, 32 k-points, further k-points of its own for the field's response): 31 s on 16 vCPUs (AMD EPYC).", "pydefect, finite-size charge corrections, 27 runs: 2 to 4 s each on 4 vCPUs (AMD EPYC), summing to 72 s.", "Its runs, timed or not, include those on the perfect crystal, and the semilocal search for the defect's structures."]}}